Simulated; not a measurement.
{"formula": "Y2TiNi4Ge3", "space_group": "P-4m2", "property": "plasma frequency and Fermi velocity", "method": {"name": "r²SCAN", "program": "The DFT code and BoltzTraP2 26.3.1", "known_error": "In our tests on 28 metals, its plasma frequencies missed the measured ones by 13% in the median and were mostly too high, most of all in the magnets Fe and FeSn, at 1.7 and 2.6 times the measured."}, "notes": ["BoltzTraP2 interpolated the bands from 315 irreducible k-points. The sums over the Fermi surface are at 300 K, without spin–orbit coupling. The plasma frequency is Drude's, unscreened. All electrons are taken to have one mean free path λ, which isn't calculated. Correlations that make electrons heavier are left out.", "These are the figures of the magnetic order that is given, and can change much with that order.", "The remaining notes are on the crystal's structure and ground state.", "r²SCAN can give a metal moments that are too large, or that the real one lacks, and can choose the wrong order."], "caution": "The crystal's structure or ground state is in some doubt; see the notes after the results.", "values": {"plasma_frequency_eV": 2.98, "rms_fermi_velocity_1e5_m_per_s": 3.25, "resistivity_times_mean_free_path_1e-16_ohm_m2": 19.6, "lowest_plasma_frequency_eV": 2.55, "highest_plasma_frequency_eV": 3.17, "resistivity_times_mean_free_path_along_best_axis_1e-16_ohm_m2": 17.2, "resistivity_times_mean_free_path_along_worst_axis_1e-16_ohm_m2": 27.1, "spin_polarisation_of_current_percent": 15}, "structure": {"cell": {"a": 3.942, "c": 10.285}, "sites": [["Y", "2g", 0, 0.5, 0.2611], ["Ti", "1a", 0, 0, 0], ["Ni", "1c", 0.5, 0.5, 0.5], ["Ni", "1d", 0, 0, 0.5], ["Ni", "2g", 0, 0.5, 0.8609], ["Ge", "1b", 0.5, 0.5, 0], ["Ge", "2g", 0, 0.5, 0.6326]], "relaxed_in": "r²SCAN", "starting_structure": "a calculated one from the Alexandria database"}, "ground_state": {"method": "r²SCAN", "program": "dft", "energy_above_hull_meV_per_atom": 55, "magnetic_order": "ferromagnetic", "kind_of_order_is_decided_in_this_method": false}, "notes_on_the_results": {"notes": ["The plasma frequency is 3.17 eV in the ab plane and 2.55 along c, with a root mean square of 2.98.", "The resistivity times λ is 17.2 × 10⁻¹⁶ Ω m² in the ab plane and 27.1 along c, with a harmonic mean of 19.6.", "The mean plasma frequency is 2.26 eV for the majority spin and 1.94 eV for the minority spin, which add in squares. In these sums the two spins have 0.26 and 0.26 states per eV and atom, with root-mean-square velocities of 3.49 and 2.99 × 10⁵ m/s. With one relaxation time, the current's spin polarisation is 15%, in favour of the majority spin.", "The remaining notes are on the crystal's structure and ground state.", "The magnetic order is undecided, since the lowest states are too close to rank with confidence."]}, "run_times": {"this_property": ["r²SCAN single point with band energies, 5 runs (10 atoms, 648 k-points, spin-polarised): from 20 s (bands at 56 k-points) to 57 s (bands at 320 k-points) on 16 vCPUs (AMD EPYC), summing to 3.4 min.", "BoltzTraP2, band interpolation and Boltzmann transport, 3 runs (10 atoms, 15 bands): from 4 s (56 irreducible k-points) to 5 s (315 irreducible k-points) on 4 vCPUs (Intel Xeon), summing to 14 s.", "Together these used 56 vCPU-minutes."]}}